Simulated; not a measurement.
{"formula": "EuFeTeO6", "space_group": "P-31c", "property": "lattice thermal conductivity", "of": {"temperature_K": 300}, "method": {"name": "the phonons' Boltzmann equation with three-phonon, four-phonon and isotope scattering but none by spins, and wave-like tunnelling between branches, on forces from r²SCAN+U", "program": "The DFT code, phono3py 4.13 and FourPhonon 1.3, with our own scripts for the force constants", "known_error": "In our test of r²SCAN near 300 K on 44 crystals that are bonded in three dimensions, it lay typically 13% above single crystals' measured values and 50% above polycrystals', and one in ten was off by a factor of 2. None of those was a metal or a magnet, or held hydrogen."}, "notes": ["The crystal is taken as perfectly ordered, and any mixing of its elements on one kind of site, as in a solid solution, would usually lower the conductivity, and greatly if their masses differ widely.", "The conductivity is a mean over directions, for the perfect lattice as it is at 0 K, whether or not that survives to this temperature.", "The force constants were fitted to the forces in 78 randomly displaced supercells, without the long-range forces of Born charges, for which the crystal's gap in r²SCAN+U is too narrow.", "The forces are those of the ferromagnetic state that was calculated, at 0 K. Heat that the spins carry is left out, and so is their scattering of phonons. That scattering would lower the lattice's part, above all where the spins are disordered. In our test at 300 K, MnF₂, MnO and MnTe, and NiO and Fe₂O₃ with a U, came out at 0.7 to 1.4 times their measured conductivities, but Cr₂O₃ at 3.4 times.", "The strongest bonds set the cubic forces' share, which says little of a loosely held atom.", "The carriers' medians are weighted by the heat that each mode carries, and that of the free path needn't be the product of the other two. These medians follow whichever modes still carry the heat, so more scattering can raise them.", "Branches are counted from the lowest at each wavevector.", "The phonons' mesh has 405 wavevectors, and a listed mode's share of the heat is that of all its equivalent wavevectors together. The modes nearest Γ also stand for the longer waves that the mesh misses, so their shares, and those of the lowest frequencies, depend on the mesh.", "Tunnelling between branches is in the conductivity, and is left out of the shares of the heat and of the medians.", "The heat capacity and the diffusivity too are the vibrations' alone.", "Wavevectors q are in the reciprocal axes of the conventional cell.", "The values leave out spin–orbit coupling.", "The remaining notes are on the crystal's structure and ground state.", "r²SCAN puts Eu's filled 4f levels too high, which narrows the gap of a compound of divalent Eu or closes it, and its volume can be 5% too small. It also binds trivalent Eu too weakly, by about 0.6 eV for each Eu atom beyond its usual error, in our test against measurement.", "Beside the open 4f shell of trivalent Ce, Eu or Yb, the gap in r²SCAN+U usually opens at the 4f levels, and was 4 to 8 times too narrow in our tests on five oxides.", "r²SCAN+U can choose the wrong magnetic order, or give one to a crystal that really has none."], "caution": "Some of these results are doubtful; see the notes after them.", "values": {"conductivity_W_per_m_K": 5.8, "conductivity_by_axis_W_per_m_K": {"a": 5.9, "b": 5.9, "c": 5.6}, "isotopically_pure_conductivity_W_per_m_K": 5.8, "conductivity_in_100_nm_grains_W_per_m_K": 4.3, "conductivity_by_axis_within_one_100_nm_grain_W_per_m_K": {"a": 4.4, "b": 4.4, "c": 4.1}, "frequency_below_which_heat_is_carried_in_100_nm_grains_cm-1": {"50%": 76, "90%": 291}, "percent_of_heat_by_the_lowest_three_branches_in_100_nm_grains": 51, "lattice_thermal_diffusivity_mm2_per_s": 2.4, "isochoric_heat_capacity_MJ_per_m3_K": 2.44, "heat_carriers": {"median_free_path_nm": 21, "median_speed_km_per_s": 2.8, "median_lifetime_ps": 7.6, "percent_of_heat_capacity_that_carries_half_the_heat": 1.6}, "frequency_below_which_heat_is_carried_cm-1": {"50%": 63, "90%": 225}, "percent_of_heat_by_frequency_cm-1": {"0 to 50": 25, "50 to 100": 51, "100 to 150": 9, "150 to 200": 4, "200 to 250": 2, "250 to 300": 3, "300 to 350": 3, "over 350": 4}, "percent_of_heat_by_branch": {"1": 15, "2": 21, "3": 23, "4": 9, "5": 8, "6": 3, "7 to 54": 20}, "modes_that_carry_the_most_heat": [{"branch": 3, "at": "q = (1/9, 0, 0)", "equivalent_wavevectors": 6, "frequency_cm-1": 51, "speed_km_per_s": 6.0, "lifetime_ps": 20, "percent_of_heat": 6.5}, {"branch": 3, "at": "q = (1/9, 0, 1/5)", "equivalent_wavevectors": 12, "frequency_cm-1": 61, "speed_km_per_s": 5.7, "lifetime_ps": 13, "percent_of_heat": 6.3}, {"branch": 2, "at": "q = (1/9, 0, 1/5)", "equivalent_wavevectors": 12, "frequency_cm-1": 31, "speed_km_per_s": 2.8, "lifetime_ps": 40, "percent_of_heat": 4.9}, {"branch": 1, "at": "q = (1/9, 0, 1/5)", "equivalent_wavevectors": 12, "frequency_cm-1": 30, "speed_km_per_s": 3.6, "lifetime_ps": 19, "percent_of_heat": 3.8}, {"branch": 3, "at": "q = (0, 0, 1/5)", "equivalent_wavevectors": 2, "frequency_cm-1": 33, "speed_km_per_s": 4.9, "lifetime_ps": 60, "percent_of_heat": 3.8}, {"branch": 2, "at": "q = (1/9, 0, 0)", "equivalent_wavevectors": 6, "frequency_cm-1": 30, "speed_km_per_s": 3.6, "lifetime_ps": 24, "percent_of_heat": 2.9}, {"branch": 5, "at": "q = (1/9, 0, 2/5)", "equivalent_wavevectors": 12, "frequency_cm-1": 80, "speed_km_per_s": 4.7, "lifetime_ps": 8.0, "percent_of_heat": 2.1}, {"branch": 2, "at": "q = (1/9, 0, 2/5)", "equivalent_wavevectors": 12, "frequency_cm-1": 49, "speed_km_per_s": 3.2, "lifetime_ps": 14, "percent_of_heat": 1.6}], "heat_capacity_weighted_anharmonic_linewidth_percent_of_frequency": 1.5, "cubic_forces_at_classical_thermal_displacements_percent_of_harmonic": 15, "four_phonon_percent_of_heat_carrying_phonons_scattering": 3, "tunnelling_percent_of_conductivity": 6}, "structure": {"cell": {"a": 5.182, "c": 10.003}, "sites": [["Eu", "2b", 0, 0, 0], ["Fe", "2c", "1/3", "2/3", 0.25], ["Te", "2d", "2/3", "1/3", 0.25], ["O", "12i", 0.0134, 0.3725, 0.6421]], "relaxed_in": "r²SCAN+U (U = 2.5 eV on Fe)", "starting_structure": "a guess, made by putting other elements into another crystal's structure, and relaxing or resizing it with learned potentials"}, "ground_state": {"method": "r²SCAN+U", "program": "dft", "energy_above_hull_meV_per_atom": 0, "magnetic_order": "ferromagnetic"}, "notes_on_the_results": {"notes": ["The conductivity would be 3% higher without four-phonon scattering, and 1% lower in the relaxation-time approximation.", "Our own correction for the longest sound waves, which phono3py's mesh samples poorly, gives 11% of the conductivity.", "The grains' walls are taken to scatter every phonon. The conductivity in grains includes 0.34 W/(m K) of tunnelling, which was calculated again with the walls' scattering added to the modes' widths. The values by axis within one grain include tunnelling.", "Tunnelling isn't calculated again for the mean values without four-phonon scattering and with one isotope of each element, but is held at 0.34 W/(m K).", "By the fitted force constants, the lowest optical mode at Γ is 83 cm⁻¹, moving the atoms mostly perpendicular to c, with 45% of its kinetic energy on Te, 35% on O and 20% on Fe; and the lowest mode of the waves that double the cell, at M, is 38 cm⁻¹, with 50% of its kinetic energy on O, 36% on Te and 15% on Fe. Under 40 cm⁻¹ the fit can be off by tens of cm⁻¹, and can hide a weak instability. A mode can be low because its atoms are heavy, so these shares needn't show which atom is held most loosely.", "A separate calculation of its harmonic spectrum, by frozen waves, found no imaginary mode at its own wavevectors.", "The remaining notes are on the crystal's structure and ground state.", "Its Eu has a moment of about 6 μB, which marks it as trivalent, or nearly so. The real trivalent ion has no moment in its ground state, since its orbital moment, which is left out here, cancels its spin. r²SCAN+U also puts its one empty majority-spin 4f level at or just above the Fermi level, which closes any real gap or makes it far too narrow.", "A distortion to a lower symmetry strains the crystal by up to 0.9% and shifts atoms by up to 0.02 Å, which is averaged out in the structure that is given."]}, "run_times": {"this_property": ["Drawing of randomly displaced supercells: 2 s on 4 vCPUs (AMD EPYC).", "r²SCAN+U single point, 82 runs (spin-polarised): from 98 s (54 atoms, 3×3×3 k-mesh) to 23 min (90 atoms, 18 k-points) on 16 vCPUs, summing to 8.6 h.", "phono3py and FourPhonon, phonon Boltzmann transport with three-phonon scattering and randomly sampled four-phonon processes, after a fit of force constants to given forces (18 atoms, 405 three-phonon q-points): 3.9 min on 16 vCPUs (Intel Xeon).", "Together these used 138 vCPU-hours."]}}